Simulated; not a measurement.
{"formula": "Co4PdPt5", "space_group": "P4/mmm", "property": "optical response and colour of a metal", "method": {"name": "r²SCAN", "program": "dft", "known_error": "In our tests on 21 metals, its reflectance near 633 nm missed the measured one by 4 percentage points in the median, but by 19 to 28 in copper, TiN and AuAl₂, and in an earlier test by 38 in VN."}, "notes": ["The spectrum is that of independent particles, without local fields or spin–orbit coupling. The free electrons' damping isn't calculated, but taken as 0.1 eV. The transitions between bands are smeared by 0.1 eV, and their lifetimes, which would smooth peaks and dips, are left out.", "A reflectance is a flat surface's at normal incidence, and the colour is that of its mirror reflection in daylight. They and ε are means over polarisations. The film is free-standing and has that mean ε, and the sunlight is AM1.5G. The sphere is far smaller than the wavelength, and a value for a range is a mean over photon energy.", "These are the figures of the magnetic order that is given, and can change much with that order. The plasma energy and colour can be far off if the moments are false.", "The lowest plasmon is taken as the first energy at which ε₁ rises through zero with an ε₂ under 2, or under 5 if that zero is sharp.", "The remaining notes are on the crystal's structure and ground state.", "r²SCAN puts the magnetic metals Cr, Fe and Co too low in energy beside many of their compounds, so one that has been made can seem unstable, most of all where that element is among its competing phases.", "r²SCAN can give a metal moments that are too large, or that the real one lacks, and can choose the wrong order."], "structure": {"cell": {"a": 2.693, "c": 18.889}, "sites": [["Co", "2g", 0, 0, 0.2052], ["Co", "2g", 0, 0, 0.4019], ["Pd", "1a", 0, 0, 0], ["Pt", "1d", 0.5, 0.5, 0.5], ["Pt", "2h", 0.5, 0.5, 0.1107], ["Pt", "2h", 0.5, 0.5, 0.3043]], "relaxed_in": "r²SCAN", "starting_structure": "a calculated one from the Alexandria database"}, "values": {"unscreened_plasma_energy_of_free_electrons_eV": 6.51, "least_unscreened_plasma_energy_over_polarisations_eV": 5.04, "polarisation_of_plasmon_and_onset": "across c", "lowest_plasmon_eV": null, "interband_onset_eV": null, "reflectance_percent": {"450 nm": 65, "550 nm": 68, "633 nm": 67, "650 nm": 68}, "permittivity_at_633_nm": {"ε1": -12, "ε2": 27}, "interband_ε2": {"0.5 eV": 74, "0.75 eV": 61, "1 eV": 43, "1.25 eV": 36, "1.5 eV": 34, "2 eV": 26, "3 eV": 13, "5 eV": 5.8}, "plasmonic_quality_−ε1/ε2_at_633_nm": 0.43, "colour_CIELAB": {"L*": 86, "a*": 0, "b*": 2, "C*": 2}, "sunlight_absorbed_by_an_opaque_piece_percent": 29, "daylight_through_a_10_nm_film_percent": 17, "width_of_hyperbolic_range_eV": 0.0, "absorption_of_a_small_sphere_in_water_um2_per_um3": {"400 to 700 nm": 12, "700 to 1350 nm": 3.4}, "mean_interband_ε2_from_800_to_2500_nm": 47}, "ground_state": {"method": "r²SCAN", "program": "dft", "energy_above_hull_meV_per_atom": 1, "magnetic_order": "ferromagnetic"}, "notes_on_the_results": {"notes": ["The free electrons' plasma energy is 6.51 eV (7.1 across c and 5.0 along c). The plasmon is given for light polarised across c, where the crystal conducts best. That polarisation's ε₁ first rises through zero at 8.22 eV, but with an ε₂ of 3.4 that is too damped to count as a plasmon. With such a loss a zero counts only if its width is under a fifth of its energy, and this one's width is more than that energy. That polarisation has no plasmon up to 24 eV.", "For light polarised across c, the ε₂ of the transitions between bands is already over 1 at 0.3 eV, the lowest energy that is looked at, so no onset is given.", "The absorption of a small sphere of it in water has no strong, clear peak between 0.5 and 5 eV, but rises to 91 μm² per μm³ by 5 eV. The sphere's plasmon needs ε₁ near −3.5 and a small ε₂.", "From 6.97 eV to 8 eV, the highest that is looked at, ε₁ is negative for one polarisation and positive for another. But to count as hyperbolic it has to be larger in size than ε₂ in both, and no such range is 0.05 eV wide. Within that stretch it comes nearest at 7.84 eV, where ε is −0.35 + 3.7i across c and 0.52 + 4.1i along c."]}, "run_times": {"this_property": ["r²SCAN single point with independent-particle optics (10 atoms, 676 k-points, 338-point k-mesh for the optics, 191 bands, k·p interpolation between the k-points, spin-polarised): 96 s on 16 vCPUs (AMD EPYC)."]}}